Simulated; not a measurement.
{"formula": "Al2GeBr8", "space_group": "C2/m", "property": "lattice thermal conductivity", "of": {"temperature_K": 600}, "method": {"name": "the phonons' Boltzmann equation with three-phonon, four-phonon and isotope scattering, and wave-like tunnelling between branches, on forces from r²SCAN+rVV10", "program": "The DFT code, phono3py 4.13 and FourPhonon 1.3, with our own scripts for the force constants", "known_error": "In our tests near 300 K, some in PBEsol, crystals that were too anharmonic for this method or had imaginary modes came out at 0.3 to 4 times the measured value."}, "notes": ["The crystal is taken as perfectly ordered, and any mixing of its elements on one kind of site, as in a solid solution, would usually lower the conductivity, and greatly if their masses differ widely.", "An element's sites are numbered in the order in which the structure lists them.", "Wavevectors q are in the reciprocal axes of the conventional cell.", "The remaining notes are on the crystal's structure and ground state.", "The gap of a halide in r²SCAN+rVV10 is typically 25 to 35% too narrow, by our tests."], "caution": "Some of these results are doubtful; see the notes after them.", "values": {"conductivity_W_per_m_K": null}, "structure": {"cell": {"a": 13.546, "b": 8.077, "c": 6.407, "beta": 94.47}, "sites": [["Al", "4i", 0.1807, 0, 0.6294], ["Ge", "2a", 0, 0, 0], ["Br", "4i", 0.1771, 0, 0.2654], ["Br", "4i", 0.3418, 0, 0.7522], ["Br", "8j", 0.0927, 0.2267, 0.7466]], "relaxed_in": "r²SCAN+rVV10", "starting_structure": "a calculated one from the Open Quantum Materials Database"}, "ground_state": {"method": "r²SCAN+rVV10", "program": "dft", "energy_above_hull_meV_per_atom": 11, "magnetic_order": "none"}, "notes_on_the_results": {"notes": ["The conductivity isn't settled, since at 600 K the calculated widths of its phonons are on average 15.9% of their frequencies, counting none as over 100%, and we trust this perturbation theory only up to 8%. Without four-phonon scattering, whose calculated rates are unsure once they are so high, the mean width would be 7.5%. The fitted force constants give no imaginary phonon.", "Much of the heat would pass by tunnelling between modes, which this method overestimates in a crystal of weakly bound layers, chains or molecules. The solution itself came to 0.28 W/(m K), as a mean over directions. That and the figures below may be far off, and count as no values. In our tests, crystals that were too anharmonic mostly came out at 0.4 to 0.9 times their measured conductivities, but CuI at 4 times. The force constants were fitted to the forces in 128 randomly displaced supercells, with Born charges found by perturbation theory with r²SCAN.", "By direction, the solution came to 0.28 W/(m K) along a, 0.16 along b and 0.40 along c, and its principal values are 0.16, 0.26 and 0.41. The lowest lies along b. The lowest isn't settled, since much of it is tunnelling between modes, which this method overestimates across weakly bound layers or chains. The middle principal value, 0.26, may be too high, since 65% of it is tunnelling between modes, which this method overestimates across weakly bound chains or molecules.", "The heat capacity is 1.28 MJ/(m³ K). In displacements as large as classical thermal motion's, the cubic forces are 29% of the harmonic ones. The strongest bonds set that figure, which says little of a loosely held atom. Over all the modes, most of which carry little heat, the phonons' widths are on average 15.9% of their frequencies, and would be 7.5% without four-phonon scattering. Four-phonon collisions make 38% of the scattering of those that carry the heat.", "Half of the heat is carried by phonons below 26 cm⁻¹, and nine tenths below 154, in a spectrum that reaches 457 and whose widest gap runs from 206 to 353. Half is carried by free paths of over 1.5 nm, in modes that hold 2.5% of the heat capacity. Half is carried by phonons that are faster than 1.3 km/s, and half by those that live longer than 1.2 ps. These medians follow whichever modes still carry the heat, so more scattering can raise them.", "By frequency, in steps of 50 cm⁻¹ from zero, the shares of the heat are 66, 12, 12, 3, 0, 0, 0 and 5%, with 3% above 400. By branch, counted from the lowest at each wavevector, the first 6 carry 17, 25, 19, 1, 1 and 1%, and the other 27 together 36%.", "These are the 8 modes with the largest shares of the heat on this mesh of 990 wavevectors, each with its number of equivalent wavevectors, its frequency, speed and lifetime, and their joint share: branch 3 at q = (0, 0, 1/11), ×2, 14 cm⁻¹, 2.9 km/s, 5.1 ps, 1.6%; branch 2 at q = (1/5, 0, 0), ×2, 7 cm⁻¹, 1.7 km/s, 14 ps, 1.5%; branch 2 at q = (0, 0, 1/11), ×2, 6 cm⁻¹, 1.5 km/s, 17 ps, 1.5%; branch 3 at q = (1/5, 0, 0), ×2, 10 cm⁻¹, 2.2 km/s, 7.6 ps, 1.5%; branch 3 at q = (0, 1/9, 1/11), ×4, 15 cm⁻¹, 2.6 km/s, 3.1 ps, 1.3%; branch 2 at q = (1/5, 1/9, 0), ×4, 8 cm⁻¹, 1.4 km/s, 8.5 ps, 1.1%; branch 3 at q = (1/5, 1/9, 1/11), ×4, 19 cm⁻¹, 2.5 km/s, 3.2 ps, 1.1%; branch 3 at q = (1/5, 1/9, 0), ×4, 14 cm⁻¹, 2.1 km/s, 3.6 ps, 1.0%. The modes nearest Γ also stand for the longer waves that the mesh misses, so their shares, and those of the lowest frequencies, depend on the mesh. The four-phonon rates are sampled at random, so the lifetime and share of a mode that is scattered mostly that way can be far off.", "It would be 32% higher without four-phonon scattering, the same with one isotope of each element, and the same by relaxation times, which treat every collision as resisting the flow. Tunnelling between modes gives 58% of it, or 0.16 W/(m K), which is left out of the shares of the heat above. Our own correction for the longest sound waves, which phono3py's mesh samples poorly, gives 4% of the conductivity. In grains of 100 nm, whose walls scatter every phonon, it is 0.27 W/(m K), or 96% as much. That includes 0.16 W/(m K) of tunnelling, which was calculated again with the walls' scattering added to the modes' widths. Of the heat in those grains, tunnelling aside, half is carried below 27 cm⁻¹ and nine tenths below 155, and the lowest three branches carry 59%. Tunnelling isn't calculated again for the mean values without four-phonon scattering and with one isotope of each element, but is held at 0.16 W/(m K).", "By the fitted force constants, the lowest optical mode at Γ is 34 cm⁻¹, with 98% of its kinetic energy on Br (51% on Br2 and 44% on Br3); and the lowest mode of the waves that double the cell, at q = (1/2, 1/2, 0), is 13 cm⁻¹, with 81% of its kinetic energy on Br (49% on Br3 and 17% on Br1) and 12% on Ge. Under 40 cm⁻¹ the fit can be off by tens of cm⁻¹, and can hide a weak instability. A mode can be low because its atoms are heavy, so these shares needn't show which atom is held most loosely.", "At 600 K its phonons are strongly damped. Heat then also shifts their frequencies, which is left out, and can change the value by a third or more.", "A separate calculation of its harmonic spectrum, by frozen waves, found no imaginary mode at its own wavevectors.", "The remaining notes are on the crystal's structure and ground state.", "The crystal's relaxation moved far from the starting structure.", "The crystal lies 11 meV per atom above another structure of this formula, one built by analogy with a form of Al₂VCl₈, in space group C2/c."]}, "run_times": {"this_property": ["Drawing of randomly displaced supercells: 1 s on 4 vCPUs (Intel Xeon).", "r²SCAN+rVV10 single point, 112 runs: from 4 s (33 atoms, 2×2×2 k-mesh) to 43 s (55 atoms, 2×2×2 k-mesh) on 16 vCPUs, summing to 21 min.", "r²SCAN+rVV10 single point, 20 runs: from 13 s (33 atoms, 2 k-points) to 23 s (33 atoms, 4 k-points) on 4 vCPUs (Intel Xeon), summing to 6.2 min.", "r²SCAN DFPT permittivity and Born charges with their ground state (11 atoms, 30 k-points, further k-points of its own for the field's response): 22 s on 16 vCPUs (Intel Xeon).", "phono3py and FourPhonon, phonon Boltzmann transport with three-phonon scattering and randomly sampled four-phonon processes, after a fit of force constants to given forces (11 atoms, 990 three-phonon q-points): 4.7 min on 16 vCPUs (AMD EPYC).", "Together these used 7.4 vCPU-hours."]}}